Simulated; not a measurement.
{"formula": "NiMnTe2", "space_group": "P2_1/c", "property": "orbital make-up of the electronic states", "method": {"name": "r²SCAN+rVV10, with Löwdin's projections of the states", "program": "our DFT code", "known_error": "In our tests on 61 crystals, our DFT code and VASP agreed within 0.05 eV on a centre and 1 point on a share nine times in ten, but another choice of orbitals often changes a share by 10 to 60% of itself, and typically moves a centre by 0.1 eV, or by 0.3 for an early metal's d and 0.7 for a metal's p."}, "notes": ["Our DFT code projects the states on free atoms' orbitals, made orthogonal by Löwdin's method, and our own script averages over energy, so counts and shares are approximate.", "A shell's centre is the mean energy of the middle 80% of its filled states, over all its element's atoms, and its marks are the means around their 10% and 90% points. Its count includes its share of the bonds, so a formally empty shell has one too.", "Energies are from the Fermi level, and states are counted down to −12 eV, or −17 for Te 5s and Te 5p. A shell may have gaps between its marks, so its centre is a mean and needn't be a level. Weight in a distant band can pull a mark far out, and the centre too.", "Densities of states are of both spins, and are converged to about 5%, except beside narrow peaks and in dips. Those at the Fermi level are averaged over about 0.1 eV, so beside a steep edge they take in its tail.", "The rest of the states lies in shells that aren't named, such as most elements' outer s, or in no orbital, as between the atoms. Most metals' empty p shells aren't projected on, so their neighbours' counts and shares take in part of that weight.", "These states are calculated without spin–orbit coupling, which would split Te 5p.", "The remaining notes are on the crystal's structure and ground state.", "r²SCAN+rVV10 can give a metal moments that are too large, or that the real one lacks, and can choose the wrong order."], "values": {"filled_shells": {"Ni 3d": {"electrons_per_atom": 8.9, "centre_eV": -2.0, "lower_mark_eV": -3.8, "upper_mark_eV": -0.7}, "Mn 3d": {"electrons_per_atom": 5.6, "centre_eV": -3.25, "lower_mark_eV": -4.8, "upper_mark_eV": -1.3}, "Te 5s": {"electrons_per_atom": 1.9, "centre_eV": -11.69, "lower_mark_eV": -12.7, "upper_mark_eV": -7.2}, "Te 5p": {"electrons_per_atom": 4.4, "centre_eV": -3.41, "lower_mark_eV": -5.7, "upper_mark_eV": -0.8}}, "states_at_the_fermi_level_per_eV_per_atom": 0.41, "mean_states_per_eV_per_atom_in_ranges_from_the_fermi_level": {"−1.5 to 0 eV": 0.95, "−0.3 to 0 eV": 0.51, "0 to 0.3 eV": 0.37, "0 to 1.5 eV": 0.56}, "shares_at_the_fermi_level_percent": {"Te 5p": 47, "Ni 3d": 34, "Mn 3d": 12, "Te 5s": 1, "the rest": 6}, "states_at_the_fermi_level_per_eV_per_atom_of_its_element": {"Ni 3d": 0.56, "Mn 3d": 0.2, "Te 5s": 0.01, "Te 5p": 0.39}}, "structure": {"cell": {"a": 8.045, "b": 6.313, "c": 7.984, "beta": 117.17}, "sites": [["Ni", "4e", 0.1186, 0.1461, 0.0618], ["Mn", "4e", 0.0229, 0.5274, 0.8067], ["Te", "4e", 0.2175, 0.746, 0.6383], ["Te", "4e", 0.3089, 0.2441, 0.8982]], "relaxed_in": "r²SCAN+rVV10", "starting_structure": "a calculated one from the Alexandria database"}, "ground_state": {"method": "r²SCAN+rVV10", "program": "our DFT code", "energy_above_hull_meV_per_atom": 58, "magnetic_order": "ferrimagnetic"}, "notes_on_the_results": {"notes": ["Within 1.5 eV of the Fermi level the density of states, per eV and atom and averaged over about 0.1 eV, is highest (1.42) at the lower end of that range. Within 1.5 eV of the Fermi level it is lowest (0.34) at +0.35 eV."]}, "run_times": {"this_property": ["Our DFT code, r²SCAN+rVV10 single point with density of states (16 atoms, 150 k-points, 990-point k-mesh for the density of states, spin-polarised): 7.2 min on 16 vCPUs (AMD EPYC)."]}}